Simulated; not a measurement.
{"formula": "Y4RuSe3", "space_group": "Cmmm", "property": "optical response and colour of a metal", "method": {"name": "r²SCAN", "program": "dft", "known_error": "In our tests on 21 metals, its reflectance near 633 nm missed the measured one by 4 percentage points in the median, but by 19 to 28 in copper, TiN and AuAl₂, and in an earlier test by 38 in VN."}, "notes": ["The spectrum is that of independent particles, without local fields or spin–orbit coupling. The free electrons' damping isn't calculated, but taken as 0.1 eV. The transitions between bands are smeared by 0.1 eV, and their lifetimes, which would smooth peaks and dips, are left out.", "A reflectance is a flat surface's at normal incidence, and the colour is that of its mirror reflection in daylight. They and ε are means over polarisations. The film is free-standing and has that mean ε, and the sunlight is AM1.5G. The sphere is far smaller than the wavelength, and a value for a range is a mean over photon energy.", "The lowest plasmon is taken as the first energy at which ε₁ rises through zero with an ε₂ under 2, or under 5 if that zero is sharp. The strongest peak of energy loss can lie far higher. Over 8 eV ε₁ often grazes zero, so the plasmon can be many eV wide, and another zero could have counted. Its energy hasn't been tested against measurement."], "values": {"unscreened_plasma_energy_of_free_electrons_eV": 2.96, "least_unscreened_plasma_energy_over_polarisations_eV": 2.01, "polarisation_of_plasmon_and_onset": "along c", "lowest_plasmon_eV": 11.58, "interband_onset_eV": null, "reflectance_percent": {"450 nm": 36, "550 nm": 38, "633 nm": 32, "650 nm": 32}, "permittivity_at_633_nm": {"ε1": 10, "ε2": 6.2}, "interband_ε2": {"0.5 eV": 17, "0.75 eV": 8.5, "1 eV": 3.8, "1.25 eV": 2.7, "1.5 eV": 4.2, "2 eV": 6.4, "3 eV": 7.6, "5 eV": 9.5}, "colour_CIELAB": {"L*": 67, "a*": -7, "b*": 1, "C*": 7}, "sunlight_absorbed_by_an_opaque_piece_percent": 63, "daylight_through_a_10_nm_film_percent": 38, "width_of_hyperbolic_range_eV": 0.14, "absorption_of_a_small_sphere_in_water_um2_per_um3": {"400 to 700 nm": 13, "700 to 1350 nm": 9.5}, "mean_interband_ε2_from_800_to_2500_nm": 6.1}, "structure": {"cell": {"a": 8.507, "b": 11.568, "c": 3.975}, "sites": [["Y", "4g", 0.2604, 0, 0], ["Y", "4j", 0, 0.2765, 0.5], ["Ru", "2c", 0.5, 0, 0.5], ["Se", "2d", 0, 0, 0.5], ["Se", "4e", 0.25, 0.25, 0]], "relaxed_in": "r²SCAN", "starting_structure": "a calculated one from the Alexandria database"}, "ground_state": {"method": "r²SCAN", "program": "dft", "energy_above_hull_meV_per_atom": 43, "magnetic_order": "none"}, "notes_on_the_results": {"notes": ["The free electrons' plasma energy is 2.96 eV (3.3 along a, 2.0 along b and 3.3 along c). The plasmon is given for light polarised along c, where the crystal conducts best. That polarisation's ε₁ first rises through zero at 1.13 eV, but with an ε₂ of 4.5 that is too damped to count as a plasmon. With such a loss a zero counts only if its width is under a fifth of its energy, and this one's width is 0.28 eV, which depends on the assumed damping. The lowest zero that is sharp, or has little loss, is the plasmon at 11.58 eV. By axis, the lowest plasmons are: 1.24 eV along a, none under 8 eV (a zero at 0.74 eV is too damped) along b and none under 8 eV (a zero at 1.13 eV is too damped) along c.", "Up to 8 eV, the mean ε₂ of the transitions between bands has local peaks of 12 at 2.4 eV and 11 at 4.2 eV. For light polarised along c, the ε₂ of the transitions between bands is already over 1 at 0.3 eV, the lowest energy that is looked at, so no onset is given. A clear window, in which it stays under 1 just above the plasmon, is looked for only where the plasmon lies under 5 eV.", "At 633 nm, depending on the polarisation, it reflects 30% along a, 38% along b and 29% along c, a contrast of 10 points by the unrounded values.", "Between 0.5 and 5 eV, a small sphere of it in water absorbs with its most prominent peak at 1.12 eV, where its cross-section for each volume is 26 μm² per μm³ and ε is −3.3 + 2.1i for the polarisation that absorbs most. By 5 eV that cross-section has risen further, to 43. The sphere's plasmon needs ε₁ near −3.5 and a small ε₂.", "From 1.02 eV to 1.16 eV the crystal is hyperbolic: ε₁ is negative for one polarisation and positive for another, and in both larger in size than ε₂. The loss matters least at 1.11 eV, where ε is −3.6 + 2.2i along a, 6.3 + 3.8i along b and −0.80 + 4.6i along c. Its lower end is set by the positive ε₁, and just beyond it ε is 4.7 + 4.8i along b. Its upper end is set by the negative ε₁, and just beyond it ε is −1.8 + 1.9i along a."]}, "run_times": {"this_property": ["r²SCAN single point with independent-particle optics (8 atoms, 300 k-points, 150-point k-mesh for the optics, 135 bands, k·p interpolation between the k-points): 87 s on 4 vCPUs (AMD EPYC)."]}}